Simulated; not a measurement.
{"formula": "TiSiAs", "space_group": "P4/nmm", "property": "relaxed structure and formation energy", "method": {"name": "r²SCAN", "program": "dft", "known_error": "On compounds other than oxides and halides in our tests, it missed measured formation enthalpies by 0.06 eV per atom and volumes by 1.6% on average. Its competing phases and elements may have used any of our builds. Put on one zero, their energies agreed within 0.13 meV per atom in nine of ten, but about one magnetic run in fifty ended in another state."}, "notes": ["A learned potential took the relaxation's first steps, and DFT finished it. No distortion of lower symmetry was looked for, except any that an order of spins or orbitals brings, so the crystal may be unstable against one.", "The hull is built from a list of measured and predicted phases of these elements, in the same method. Most of those were relaxed by a learned potential and then loosely by DFT, which in a few left the potential's cell as it was.", "In our tests the cohesive energies of 22 transition metals missed by 0.4 eV per atom on average, and a compound carries its elements' errors in proportion.", "The states at the Fermi level are averaged over about 0.1 eV.", "The formation energy is relative to ω-Ti (lower in r²SCAN than its usual form), diamond Si and black As (not its usual form).", "Our list of phases has no other structure of this formula, so none was compared."], "values": {"formation_energy_eV_per_atom": -0.656, "energy_above_hull_meV_per_atom": 50, "cohesive_energy_eV_per_atom": 4.73, "band_gap_eV": 0.0, "states_at_fermi_level_per_eV_per_atom": 0.35, "unenhanced_sommerfeld_coefficient_mJ_per_K2_per_mol_of_atoms": 0.84, "density_g_per_cm3": 5.32, "volume_Å3_per_atom": 15.71, "magnetic_order": "none", "dimensions_of_bonding": 3, "is_polar": false, "nearest_neighbours_Å": {"Si–Si": 2.45, "Ti–As": 2.63}, "neighbours": {"Ti": "5 As (4 at 2.63 and 1 at 2.79 Å), 4 Si at 2.68 Å and 4 Ti at 3.47 Å", "Si": "4 Si at 2.45 Å and 4 Ti at 2.68 Å", "As": "5 Ti (4 at 2.63 and 1 at 2.79 Å) and 4 As at 3.05 Å"}, "lowest_mixture_of_other_formulas": [{"formula": "TiAs", "space_group": "P6_3/mmc", "share_of_atoms": 0.667, "formation_energy_eV_per_atom": -1.06, "structure_is_from": "the Materials Project"}, {"formula": "Si", "share_of_atoms": 0.333}], "energy_above_that_mixture_meV_per_atom": 50}, "structure": {"origin_choice": 2, "cell": {"a": 3.465, "c": 7.85}, "sites": [["Ti", "2c", 0.25, 0.25, 0.2607], ["Si", "2a", 0.75, 0.25, 0], ["As", "2c", 0.25, 0.25, 0.6158]], "relaxed_in": "r²SCAN", "before_relaxation": {"source": "a calculated one from the Alexandria database", "space_group": "P4/nmm", "origin_choice": 2, "cell": {"a": 3.479, "c": 7.854}, "sites": [["Ti", "2c", 0.25, 0.25, 0.26], ["Si", "2a", 0.75, 0.25, 0], ["As", "2c", 0.25, 0.25, 0.6155]]}}, "notes_on_the_results": {"notes": ["Through its 5 As, Ti shares edges with 8 Ti, and corners with 4 Ti (Ti–As–Ti 137°). That count leaves out Si.", "The relaxed crystal is itself among the listed phases, one from Alexandria.", "No lower state came from starting with parallel spins."]}, "run_times": {"relaxation_and_ground_state": ["The learned potential PET-MAD, first guess at the structure, which DFT may not use (6 atoms): 8 s on 4 vCPUs (AMD EPYC).", "r²SCAN single point, 5 runs (6 atoms): from 4 s (300 k-points, light settings) to 8 s (968 k-points) on 4 vCPUs (AMD EPYC), summing to 32 s.", "r²SCAN relaxation (6 atoms, 384 k-points, 6 steps): 13 s on 4 vCPUs (AMD EPYC).", "r²SCAN relaxation (6 atoms, 968 k-points, 5 steps): 8 s on 16 vCPUs (AMD EPYC).", "r²SCAN single point with band energies (6 atoms, 486 k-points, bands at 234 k-points): 12 s on 4 vCPUs (AMD EPYC).", "Together these used 6.5 vCPU-minutes."]}}